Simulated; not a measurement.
{"formula": "LaCo2SnSb", "space_group": "P4/nmm", "property": "Bader charges", "method": {"name": "r²SCAN, with Bader's analysis of the density", "program": "our DFT code", "known_error": "In our tests on over 100 crystals, our DFT code's and VASP's mean charges of an element differed by 0.01 e in the median, and by about 0.3 e at most, in perchlorates, where our DFT code's match a calculation with all the electrons."}, "notes": ["Sites are numbered by element in the order of the structure's list, and are given only where an element's atoms differ by 0.05 e or more.", "A Bader charge is not an oxidation state: in a salt it's usually smaller, and in an alloy it also counts how the atoms share the space.", "Our own script averages the atoms' charges, and gives any maximum of the density on a bond between two like atoms of a non-metal or metalloid to those atoms.", "Electrons between the atoms, as in an electride, count as an atom's unless the density has a maximum there.", "The values leave out spin–orbit coupling.", "The remaining notes are on the crystal's structure and ground state.", "r²SCAN puts the magnetic metals Cr, Fe and Co too low in energy beside many of their compounds, so one that has been made can seem unstable, most of all where that element is among its competing phases. r²SCAN puts grey tin, the reference for Sn, about 0.1 eV per atom too far below white tin, the metal (against the real difference in Mehl et al., arXiv:2010.07168). So a metal's formation energy can be about 0.1 eV too high for each Sn atom, as our fit to measured intermetallics also finds, with a wide scatter. That changes its energy above the hull only where elemental Sn is a competing phase.", "r²SCAN can give a metal moments that are too large, or that the real one lacks, and can choose the wrong order."], "caution": "The crystal's structure or ground state is in some doubt; see the notes after the results.", "values": {"mean_charges_e": {"La": 1.52, "Co": -0.43, "Sn": -0.11, "Sb": -0.56}, "charges_of_unlike_sites_e": {"Co1": -0.24, "Co2": -0.61}, "mean_basin_volumes_Å3": {"La": 21.8, "Co": 15.8, "Sn": 22.0, "Sb": 24.6}}, "structure": {"origin_choice": 2, "cell": {"a": 4.43, "c": 10.188}, "sites": [["La", "2c", 0.25, 0.25, 0.2406], ["Co", "2a", 0.75, 0.25, 0], ["Co", "2c", 0.25, 0.25, 0.6285], ["Sn", "2b", 0.75, 0.25, 0.5], ["Sb", "2c", 0.25, 0.25, 0.8728]], "relaxed_in": "r²SCAN", "starting_structure": "a calculated one from the Open Quantum Materials Database"}, "ground_state": {"method": "r²SCAN", "program": "our DFT code", "energy_above_hull_meV_per_atom": 197, "magnetic_order": "antiferromagnetic", "kind_of_order_is_decided_in_this_method": false}, "notes_on_the_results": {"notes": ["The remaining notes are on the crystal's structure and ground state.", "The magnetic order is undecided, since the lowest states are too close to rank with confidence."]}, "run_times": {"this_property": ["Our DFT code, r²SCAN single point with Bader charges (20 atoms, 256 k-points, spin-polarised): 55 s on 16 vCPUs (AMD EPYC)."]}}